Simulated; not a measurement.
{"formula": "YNi2Al9", "space_group": "I4_1/amd", "property": "relaxed structure and formation energy", "method": {"name": "r²SCAN", "program": "dft", "known_error": "On alloys and other crystals with few anions or none in our tests, it missed measured formation enthalpies by 0.05 eV per atom and volumes by 1.5% on average. Its competing phases and elements may have used any of our builds. Put on one zero, their energies agreed within 0.13 meV per atom in nine of ten, but about one magnetic run in fifty ended in another state."}, "notes": ["A learned potential took the relaxation's first steps, and DFT finished it. No distortion of lower symmetry was looked for, except any that an order of spins or orbitals brings, so the crystal may be unstable against one.", "The hull is built from a list of measured and predicted phases of these elements, in the same method. Most of those were relaxed by a learned potential and then loosely by DFT, which in a few left the potential's cell as it was.", "In our tests the cohesive energies of 22 transition metals missed by 0.4 eV per atom on average, and a compound carries its elements' errors in proportion.", "The states at the Fermi level are averaged over about 0.1 eV.", "A label such as Al1 counts that element's sites, in the structure's order.", "The formation energy is relative to hcp Y (ferromagnetic in r²SCAN, unlike the real metal; the moments lower that metal by about 40 meV per Y atom), ferromagnetic fcc Ni and fcc Al.", "Our list of phases has no other structure of this formula, so none was compared."], "structure": {"origin_choice": 2, "cell": {"a": 10.523, "c": 6.801}, "sites": [["Y", "4a", 0, 0.75, 0.125], ["Ni", "8d", 0, 0, 0.5], ["Al", "4b", 0, 0.25, 0.375], ["Al", "32i", 0.1223, 0.0524, 0.1867]], "relaxed_in": "r²SCAN", "before_relaxation": {"source": "a calculated one from the Alexandria database", "space_group": "I4_1/amd", "origin_choice": 2, "cell": {"a": 10.54, "c": 6.952}, "sites": [["Y", "4a", 0, 0.75, 0.125], ["Ni", "8d", 0, 0, 0.5], ["Al", "4b", 0, 0.25, 0.375], ["Al", "32i", 0.1224, 0.0518, 0.1858]]}}, "values": {"formation_energy_eV_per_atom": -0.37, "energy_above_hull_meV_per_atom": 81, "cohesive_energy_eV_per_atom": 4.18, "band_gap_eV": 0.0, "states_at_fermi_level_per_eV_per_atom": 0.44, "unenhanced_sommerfeld_coefficient_mJ_per_K2_per_mol_of_atoms": 1.04, "density_g_per_cm3": 3.96, "volume_Å3_per_atom": 15.69, "magnetic_order": "none", "dimensions_of_bonding": 3, "is_polar": false, "nearest_neighbours_Å": {"Ni–Al": 2.51, "Al–Al": 2.57, "Y–Al": 3.24}, "neighbours": {"Y": "18 Al (8 at 3.24, 2 at 3.40 and 8 at 3.46 Å)", "Ni": "10 Al (4 at 2.51, 4 at 2.55 and 2 at 2.76 Å)", "Al1": "8 Al at 2.76 Å, 4 Ni at 2.76 Å and 2 Y at 3.40 Å", "Al2": "2 Ni at 2.51 and 2.55 Å, 8 Al at 2.57 to 2.82 Å and 2 Y at 3.24 and 3.46 Å"}, "shortest_distances_of_other_pairs_Å": {"Y–Ni": 3.66}, "lowest_mixture_of_other_formulas": [{"formula": "YNi3Al9", "space_group": "R32", "share_of_atoms": 0.722, "formation_energy_eV_per_atom": -0.553, "structure_is_by_analogy": true}, {"formula": "Al", "share_of_atoms": 0.167}, {"formula": "YAl3", "space_group": "P6_3/mmc", "share_of_atoms": 0.111, "formation_energy_eV_per_atom": -0.468, "structure_is_from": "the Materials Project"}], "energy_above_that_mixture_meV_per_atom": 81}, "notes_on_the_results": {"notes": ["No lower state came from starting with parallel spins."]}, "run_times": {"relaxation_and_ground_state": ["The learned potential PET-OMat, first guess at the structure, which DFT may not use (24 atoms): 15 s on 4 vCPUs (AMD EPYC).", "r²SCAN single point, 2 runs (24 atoms): 16 s (96 k-points, light settings) and 27 s (32 k-points, spin-polarised) on 4 vCPUs (Intel Xeon).", "r²SCAN single point, 3 runs (24 atoms): from 9 s (96 k-points, spin-polarised, light settings) to 14 s (256 k-points) on 16 vCPUs (Intel Xeon), summing to 33 s.", "r²SCAN relaxation, 2 runs (24 atoms): 13 s (96 k-points, 5 steps) and 27 s (256 k-points, 4 steps) on 16 vCPUs (Intel Xeon).", "r²SCAN single point with band energies (24 atoms, 160 k-points, bands at 81 k-points): 15 s on 16 vCPUs (Intel Xeon).", "Together these used 27 vCPU-minutes."]}}